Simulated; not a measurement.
{"formula": "La2YAs3", "space_group": "I4/mmm", "property": "optical response and colour of a metal", "method": {"name": "r²SCAN+rVV10", "program": "dft", "known_error": "In our tests on 21 metals, its reflectance near 633 nm missed the measured one by 4 percentage points in the median, but by 19 to 28 in copper, TiN and AuAl₂, and in an earlier test by 38 in VN."}, "notes": ["The spectrum is that of independent particles, without local fields or spin–orbit coupling. The free electrons' damping isn't calculated, but taken as 0.1 eV. The transitions between bands are smeared by 0.1 eV, and their lifetimes, which would smooth peaks and dips, are left out.", "A reflectance is a flat surface's at normal incidence, and the colour is that of its mirror reflection in daylight. They and ε are means over polarisations. The film is free-standing and has that mean ε, and the sunlight is AM1.5G. The sphere is far smaller than the wavelength, and a value for a range is a mean over photon energy. The dip is the lowest clear local minimum from 390 to 750 nm, and its place is only rough.", "r²SCAN+rVV10 misplaces the f levels of La, so the transitions from or to them are unreliable."], "caution": "Some of these results are doubtful; see the notes after them.", "structure": {"cell": {"a": 4.293, "c": 18.144}, "sites": [["La", "4e", 0, 0, 0.3347], ["Y", "2a", 0, 0, 0], ["As", "2b", 0, 0, 0.5], ["As", "4e", 0, 0, 0.1627]], "relaxed_in": "r²SCAN+rVV10", "starting_structure": "a calculated one from the Alexandria database"}, "values": {"unscreened_plasma_energy_of_free_electrons_eV": null, "polarisation_of_plasmon_and_onset": "none, as they are those of the mean ε", "lowest_plasmon_eV": null, "interband_onset_eV": null, "reflectance_percent": {"450 nm": 34, "550 nm": 33, "633 nm": 35, "650 nm": 35}, "permittivity_at_633_nm": {"ε1": 8.5, "ε2": 8.9}, "dip_in_reflectance": {"wavelength_nm": 520, "reflectance_percent": 32}, "interband_ε2": {"0.5 eV": 5.3, "0.75 eV": 9.6, "1 eV": 9.1, "1.25 eV": 9.0, "1.5 eV": 9.0, "2 eV": 8.7, "3 eV": 9.1, "5 eV": 8.2}, "colour_CIELAB": {"L*": 64, "a*": 3, "b*": -2, "C*": 3}, "sunlight_absorbed_by_an_opaque_piece_percent": 64, "daylight_through_a_10_nm_film_percent": 45, "width_of_hyperbolic_range_eV": 0.0, "absorption_of_a_small_sphere_in_water_um2_per_um3": {"400 to 700 nm": 10, "700 to 1350 nm": 4.3}, "mean_interband_ε2_from_800_to_2500_nm": 8.9}, "ground_state": {"method": "r²SCAN+rVV10", "program": "dft", "energy_above_hull_meV_per_atom": 32, "magnetic_order": "none"}, "notes_on_the_results": {"notes": ["In this method it is a semimetal, whose few free carriers depend on how the Fermi level is smeared. Their plasma energy comes out about 0.8 eV, which is too rough to count as a value, and the plasmon gets none either.", "Up to 8 eV, the mean ε₂ of the transitions between bands has local peaks of 9.6 at 0.8 eV, 11 at 4.2 eV and 9.5 at 6.2 eV. It is already over 1 at 0.3 eV, the lowest energy that is looked at, so no onset is given.", "The absorption of a small sphere of it in water has no strong, clear peak between 0.5 and 5 eV, but rises to 51 μm² per μm³ by 5 eV. The sphere's plasmon needs ε₁ near −3.5 and a small ε₂.", "The remaining notes are on the crystal's structure and ground state.", "Another structure of this formula, one from OQMD in space group P-3m1, lies 20 meV per atom below the crystal.", "The ground state's bands, in r²SCAN+rVV10, touch or overlap only slightly, and that functional can close a real gap."]}, "run_times": {"this_property": ["r²SCAN+rVV10 single point with independent-particle optics (6 atoms, 400 k-points, 200-point k-mesh for the optics, 115 bands, k·p interpolation between the k-points): 64 s on 4 vCPUs (Intel Xeon)."]}}